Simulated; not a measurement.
{"formula": "Ba2Mg2Zn", "space_group": "C2/c", "property": "plasma frequency and Fermi velocity", "method": {"name": "r²SCAN", "program": "The DFT code and BoltzTraP2 26.3.1", "known_error": "In our tests on 28 metals, its plasma frequencies missed the measured ones by 13% in the median and were mostly too high, most of all in the magnets Fe and FeSn, at 1.7 and 2.6 times the measured."}, "notes": ["BoltzTraP2 interpolated the bands from 1207 irreducible k-points. The sums over the Fermi surface are at 300 K, without spin–orbit coupling. The plasma frequency is Drude's, unscreened. All electrons are taken to have one mean free path λ, which isn't calculated. Correlations that make electrons heavier are left out.", "These are the figures of the magnetic order that is given, and can change much with that order."], "caution": "The crystal's structure or ground state is in some doubt; see the notes after the results.", "structure": {"cell": {"a": 12.199, "b": 7.548, "c": 8.073, "beta": 109.68}, "sites": [["Ba", "8f", 0.1678, 0.0806, 0.1425], ["Mg", "8f", 0.0813, 0.3826, 0.4531], ["Zn", "4e", 0, 0.6948, 0.25]], "relaxed_in": "r²SCAN", "starting_structure": "a calculated one from the Alexandria database"}, "values": {"plasma_frequency_eV": 1.99, "rms_fermi_velocity_1e5_m_per_s": 2.61, "resistivity_times_mean_free_path_1e-16_ohm_m2": 35.6, "lowest_plasma_frequency_eV": 1.64, "highest_plasma_frequency_eV": 2.52, "resistivity_times_mean_free_path_along_best_axis_1e-16_ohm_m2": 23.7, "resistivity_times_mean_free_path_along_worst_axis_1e-16_ohm_m2": 48.3, "spin_polarisation_of_current_percent": 8}, "ground_state": {"method": "r²SCAN", "program": "dft", "energy_above_hull_meV_per_atom": 49, "magnetic_order": "ferromagnetic", "kind_of_order_is_decided_in_this_method": false}, "notes_on_the_results": {"notes": ["The plasma frequency is 2.52 eV at 16° from c, 1.67 at 16° from the normal to the bc plane and 1.64 along b, with a root mean square of 1.99.", "The resistivity times λ is 23.7 × 10⁻¹⁶ Ω m² at 16° from c, 47.0 at 16° from the normal to the bc plane and 48.3 along b, with a harmonic mean of 35.6.", "The mean plasma frequency is 1.46 eV for the majority spin and 1.35 eV for the minority spin, which add in squares. In these sums the two spins have 0.40 and 0.38 states per eV and atom, with root-mean-square velocities of 2.68 and 2.54 × 10⁵ m/s. With one relaxation time, the current's spin polarisation is 8%, in favour of the majority spin.", "The remaining notes are on the crystal's structure and ground state.", "The magnetic order is undecided, since a rougher run with opposed spins, which are slight within the atomic spheres, ended near or below parallel spins and wasn't followed up. DFT often gives a metal weak moments that the real one lacks, so this one's may not be real."]}, "run_times": {"this_property": ["r²SCAN single point with band energies, 7 runs (10 atoms, 288 k-points, spin-polarised): from 53 s (bands at 66 k-points) to 2.0 min (bands at 1,207 k-points) on 16 vCPUs (AMD EPYC), summing to 8.3 min.", "BoltzTraP2, band interpolation and Boltzmann transport, 4 runs (10 atoms, 12 bands): from 3 s (66 irreducible k-points) to 9 s (1,207 irreducible k-points) on 4 vCPUs (AMD EPYC), summing to 20 s.", "Together these used 2.2 vCPU-hours."]}}